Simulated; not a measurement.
{"formula": "Ta5VRu6", "space_group": "Immm", "property": "electric field gradients and quadrupole couplings", "method": {"name": "r²SCAN", "program": "dft", "known_error": "In our tests on 74 crystals, none a known magnet or with a U, 83 quadrupole couplings lay typically 10% from the measured ones, but small ones can be far off, and in four salts with nearly degenerate d orbitals Fe's Mössbauer splittings were mostly 1.6 to 3 times too large."}, "notes": ["The gradients are for atoms at rest. Vzz is the tensor's principal value of largest size. A coupling is the size of eQVzz/h, for the isotope's tabulated quadrupole moment Q (Stone, IAEA, INDC(NDS)-0833, 2021). A site's number counts its element's sites in the structure's order.", "Spin–orbit coupling is left out, which can move the gradients at and beside Ta. In our tests it moved some heavy elements' by next to nothing, and Bi's in Bi₂Se₃ by over half.", "The gradients are those of the magnetic state, whose order, uneven filling of the orbitals or slight distortion can give a site a gradient or an asymmetry that the structure's symmetry forbids. Where it makes a site's atoms differ, the largest is given. An NQR line leaves out the hyperfine field of that order, which would split it.", "The remaining notes are on the crystal's structure and ground state.", "r²SCAN can give a metal moments that are too large, or that the real one lacks, and can choose the wrong order."], "caution": "Some of these results are doubtful; see the notes after them.", "structure": {"cell": {"a": 4.302, "b": 6.821, "c": 12.652}, "sites": [["Ta", "2a", 0, 0, 0], ["Ta", "4i", 0, 0, 0.3575], ["Ta", "4j", 0.5, 0, 0.1807], ["V", "2d", 0.5, 0, 0.5], ["Ru", "4h", 0, 0.2805, 0.5], ["Ru", "8l", 0, 0.2329, 0.1668]], "relaxed_in": "r²SCAN", "starting_structure": "a calculated one from the Alexandria database"}, "values": {"sites": {"Ta1": {"Vzz_1e21_V_per_m2": -9.03, "asymmetry": 0.72, "isotope": "181Ta", "quadrupole_coupling_size_MHz": 692, "highest_NQR_line_MHz": 140}, "Ta2": {"Vzz_1e21_V_per_m2": 6.22, "asymmetry": 0.2, "isotope": "181Ta", "quadrupole_coupling_size_MHz": 477, "highest_NQR_line_MHz": 102}, "Ta3": {"Vzz_1e21_V_per_m2": -1.67, "asymmetry": 0.56, "isotope": "181Ta", "quadrupole_coupling_size_MHz": 128, "highest_NQR_line_MHz": 26.6}, "V": {"Vzz_1e21_V_per_m2": -0.71, "asymmetry": 0.64, "Vzz_axis": "along b", "isotope": "51V", "quadrupole_coupling_size_MHz": 0.891, "highest_NQR_line_MHz": 0.183}, "Ru1": {"Vzz_1e21_V_per_m2": -5.56, "asymmetry": 0.22, "isotope": "101Ru", "quadrupole_coupling_size_MHz": 61.8, "highest_NQR_line_MHz": 18.4}, "Ru2": {"Vzz_1e21_V_per_m2": 5.34, "asymmetry": 0.32, "isotope": "101Ru", "quadrupole_coupling_size_MHz": 59.4, "highest_NQR_line_MHz": 17.5}}}, "ground_state": {"method": "r²SCAN", "program": "dft", "energy_above_hull_meV_per_atom": 28, "magnetic_order": "antiferromagnetic"}, "notes_on_the_results": {"notes": ["By Löwdin's projections, V's d orbitals hold 3.82 electrons, and dxy + dx²−y² − (dxz + dyz)/2 − dz² is −0.03, with z along the axis of Vzz. These counts move charge from anions to cations, so they compare only between sites with like neighbours, and to about 0.03 electron. A positive imbalance makes Vzz more positive, but uneven p orbitals, which aren't counted, often outweigh it.", "At Ta1, Ta2, Ta3, Ru1 and Ru2, a coarser mesh of k-points may change the gradient by up to a quarter, or by 0.04 × 10²¹ V/m² where it is small."]}, "run_times": {"this_property": ["r²SCAN single point with electric field gradients, 2 runs (24 atoms, spin-polarised): 1.7 min (240 k-points) and 4.2 min (540 k-points) on 16 vCPUs (AMD EPYC).", "r²SCAN single point (24 atoms, 240 k-points, spin-polarised): 2.2 min on 16 vCPUs (AMD EPYC).", "Together these used 2.2 vCPU-hours."]}}